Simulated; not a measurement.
{"material": "Two layers of MoSe₂, parallel, at +1% biaxial strain", "series": ["Two layers of MoSe₂, parallel: the biaxial strain changes"], "method": "Plane-wave PAW DFT in VASP, with static nuclei and a dipole correction, for a free-standing stack. It's relaxed in r²SCAN+rVV10 at 380 eV and 12×12 k-points, and again in each of rev-vdW-DF2, optB86b-vdW and LDA, on that method's own lattice. The lattice is the lone layer's, with the stated strain (positive is tensile). HSE06-D3(BJ) gives single points on the r²SCAN+rVV10 structures, at 350 eV and 9×9 k-points. Levels are generalised Kohn–Sham ones, on the mesh and the lines of symmetry, or for HSE06 on its mesh and at the main method's edges and valleys. Spin–orbit coupling is left out unless it's named, and starts with spin were tried in r²SCAN+rVV10. Each layer's type of structure is assumed, and it may never have been made in that form. The whole upper layer is shifted along the cell's long diagonal, and at each shift only its mean place in the plane is held. Each stacking keeps its symmetry, which in the hollows is threefold. Barriers and stresses are read from a Fourier series through those energies and slopes. Real bilayers switch by moving their walls, so the barrier gives no coercive field. The FFT grids are set by hand, so that compared runs share them, and VASP warns wherever one is under its accurate size.", "definitions": "In the eclipsed stacking the facing anions lie over each other, and the hollow ones are a third and two thirds of the cell's long diagonal from it. A stacking's letters are its planes' sites from the bottom, with capitals for the anions and a space between layers. Two layers are parallel if the sites run the same way from the first plane of each to its second. The binding energy is against the layers alone on the same lattice, per area of one interface, and a spacing is between the facing planes of atoms. The potential's step is the electrostatic potential in the vacuum above less that below, and so is positive where the dipole points up. An electron's vacuum level is that much higher below than above. The polarisation is the dipole per area, which is ε₀ times the step. The moved electrons are those that cross the middle of a gap as the layers are put together.", "known_errors": ["Against measurements, r²SCAN+rVV10's mean absolute error, as a share of their mean, is 16% for the steps of BN's and four dichalcogenides' parallel stacks of 2 to 6 layers (chiefly Wang et al., arXiv:2108.07659, and Cao et al., arXiv:2407.20303; 14 values, mostly too low; 18% in changes between like cases, with 13 of 16 the right way; mark met); 2.8% for a BN bilayer's steps up to 1.7 GPa (arXiv:2609.30491; 5 values, mostly too high; 13% in changes between like cases, with 10 of 10 the right way; mark met); 6% for the splittings at K between the layers of WSe₂ (2 values; 36% in changes between like cases, with 1 of 1 the right way; mark met); 7% for bilayers' shear modes (10 values, mostly too low; 29% in changes between like cases, with 4 of 4 the right way; mark met); 6% for their breathing modes (7 values, mostly too low; 48% in changes between like cases, with 5 of 5 the right way; mark met); 51% for a shear wall's width in WS₂ (Weston et al., arXiv:1911.12664, who don't define it; 1 value, too high; mark missed); 0.3% for hexagonal layers' lattice constants, against their bulk crystals' (11 values, mostly too high; 2.2% in changes between like cases, with 53 of 53 the right way; mark met); 1.6% for the distances between layers' middles, against their bulk crystals' (13 values, mostly too high; 3.4% in changes between like cases, with 67 of 67 the right way; mark met). The marks are our own, and were set beforehand.", "Barriers and binding energies weren't checked against measurements. In an early sample of these bilayers, the bridge's energy differs from the RPA's by 6% (40 cases, and 30% at worst) in r²SCAN+rVV10, and by 77% (40 cases, mostly above, and 124% at worst) in HSE06-D3(BJ). Neither the RPA nor HSE06-D3(BJ) has its own spacings, on which that energy depends steeply.", "The LDA has no long-range dispersion. Its binding energies in an early sample of bilayers differ from r²SCAN+rVV10's by 34% (144 cases, mostly below, and 50% at worst).", "In an early sample, Quantum ESPRESSO differs from VASP by 7% (47 cases, mostly below, and at worst −9.9 against +1.9 mV) in the step, and 11% (56 cases, mostly below, and 18% at worst) in the bridge's energy. Each such percentage is the sum of the differences' sizes over the sum of the values'. A later case can differ by more than the sample's worst.", "A Janus layer's own step differs between the codes through Quantum ESPRESSO's potentials, which were made for PBE. In one MoSSe layer its step is 11% under VASP's with PseudoDojo's and 5% over with SG15's, while harder potentials move VASP's by under 2%.", "Band edges and gaps weren't checked against measurements. These methods' gaps, HSE06's included, are usually under a free layer's quasiparticle gap."], "layers_from_the_bottom": [{"layer": "MoSe₂", "structure": "trigonal prismatic (H)", "r²SCAN+rVV10": {"own_lattice_constant_A": 3.302, "strain_percent": 1.0, "size_of_its_own_step_V": 0.0}}], "symmetry": "The two hollow stackings are each other's mirror images, with the same energy and opposite dipoles. So only the first is listed, and the bridge and the eclipsed stacking have no vertical dipole.", "lattice_constant_A": {"r²SCAN+rVV10": 3.335, "rev-vdW-DF2": 3.327, "optB86b-vdW": 3.324, "LDA": 3.277}, "binding_energy_in_the_lower_hollow_meV_per_A2": {"r²SCAN+rVV10": 21.02, "LDA": 13.33}, "stackings": {"first hollow": {"sites": "AbA BcB", "spacing_A": {"r²SCAN+rVV10": 3.243, "rev-vdW-DF2": 3.133, "optB86b-vdW": 3.148, "LDA": 3.013}, "potential's_step_mV": {"r²SCAN+rVV10": -51.5, "rev-vdW-DF2": -58.6, "optB86b-vdW": -56.2, "LDA": -74.9, "HSE06-D3(BJ)": -49.5}, "upward_force_left_on_the_upper_layer_eV_per_A_per_cell": {"HSE06-D3(BJ)": -0.153}, "electrons_moved_up_1e12_per_cm2": {"r²SCAN+rVV10": [1.59]}, "rise_of_the_mean_potential_at_the_atoms_between_the_layers_mV": {"r²SCAN+rVV10": -49.5, "rev-vdW-DF2": -56.1, "rev-vdW-DF2 with spin–orbit coupling": -56.1, "optB86b-vdW": -53.6, "LDA": -71.1, "HSE06": -47.9}, "shear_mode_of_rigid_layers_per_cm": {"r²SCAN+rVV10": 16.6, "optB86b-vdW": 17.8, "LDA": 20.5}, "breathing_mode_of_rigid_layers_per_cm": {"r²SCAN+rVV10": 28.4, "rev-vdW-DF2": 30.0, "optB86b-vdW": 29.4, "LDA": 30.9}, "gap_eV": {"r²SCAN+rVV10": 1.137, "rev-vdW-DF2": 1.101, "rev-vdW-DF2 with spin–orbit coupling": 1.079, "optB86b-vdW": 1.129, "LDA": 1.044, "HSE06": 1.52}, "valence_and_conduction_edges_against_the_vacuum_above_eV": {"r²SCAN+rVV10": [-5.34, -4.202], "rev-vdW-DF2": [-5.314, -4.213], "rev-vdW-DF2 with spin–orbit coupling": [-5.3, -4.221], "optB86b-vdW": [-5.28, -4.151], "LDA": [-5.265, -4.221], "HSE06": [-5.546, -4.027]}, "their_places": {"r²SCAN+rVV10": ["Γ, with 47% and 53% on the layers from the bottom", "K, with 100% and 0% on the layers from the bottom"], "rev-vdW-DF2 with spin–orbit coupling": ["Γ, with 47% and 53% on the layers from the bottom", "K, with 100% and 0% on the layers from the bottom"], "HSE06": ["Γ, with 47% and 53% on the layers from the bottom", "K, with 100% and 0% on the layers from the bottom"]}, "splitting_of_the_top_two_filled_levels_at_K_meV": {"r²SCAN+rVV10": 55.0, "rev-vdW-DF2": 64.0, "rev-vdW-DF2 with spin–orbit coupling": 65.0, "optB86b-vdW": 61.0, "LDA": 83.0, "HSE06": 54.0}}, "bridge": {"sites": "midway between the hollows", "energy_over_the_first_hollow_meV_per_cell": {"r²SCAN+rVV10": 15.85, "LDA": 21.6, "HSE06-D3(BJ)": 28.46}, "spacing_A": {"r²SCAN+rVV10": 3.348, "LDA": 3.164}, "upward_force_left_on_the_upper_layer_eV_per_A_per_cell": {"HSE06-D3(BJ)": -0.139}}, "eclipsed": {"sites": "AbA AbA", "energy_over_the_first_hollow_meV_per_cell": {"r²SCAN+rVV10": 74.57, "LDA": 78.62, "HSE06-D3(BJ)": 139.44}, "spacing_A": {"r²SCAN+rVV10": 3.875, "rev-vdW-DF2": 3.786, "optB86b-vdW": 3.794, "LDA": 3.798}, "upward_force_left_on_the_upper_layer_eV_per_A_per_cell": {"HSE06-D3(BJ)": -0.109}}}, "sliding_between_the_hollows": {"change_in_the_step_from_the_first_to_the_second_mV": {"r²SCAN+rVV10": 102.9, "rev-vdW-DF2": 117.2, "optB86b-vdW": 112.3, "LDA": 149.7, "HSE06-D3(BJ)": 99.0}, "half_the_change_in_polarisation_pC_per_m": {"r²SCAN+rVV10": 0.456, "rev-vdW-DF2": 0.519, "optB86b-vdW": 0.497, "LDA": 0.663, "HSE06-D3(BJ)": 0.438}, "methods_agree_on_that_change's_sign": "yes", "barrier_from_the_lower_hollow_meV_per_cell": {"r²SCAN+rVV10": 15.85, "LDA": 21.6}, "barrier_from_the_lower_hollow_meV_per_A2": {"r²SCAN+rVV10": 1.645, "LDA": 2.323}, "largest_shear_stress_out_of_the_lower_hollow_MPa": {"r²SCAN+rVV10": 430.0, "LDA": 629.0}}, "lone_wall_between_opposite_domains": {"model": "These are worked out from each method's sliding curve and the layer's stiffness, by the continuum Frenkel–Kontorova model of two flat sheets that share the strain, and not from a cell with a wall in it. A shear wall runs along the slip, and a tensile one across it. The width is the slip over its steepest gradient.", "layer's_C11_and_C12_N_per_m": {"r²SCAN+rVV10": [112.7, 26.6], "rev-vdW-DF2": [107.1, 23.6], "optB86b-vdW": [107.9, 23.8], "LDA": [115.3, 24.7]}, "shear_wall's_energy_eV_per_nm": {"r²SCAN+rVV10": 0.853, "optB86b-vdW": 0.893, "LDA": 1.035}, "shear_wall's_width_nm": {"r²SCAN+rVV10": 3.89, "optB86b-vdW": 3.62, "LDA": 3.3}, "tensile_wall's_energy_eV_per_nm": {"r²SCAN+rVV10": 1.381, "optB86b-vdW": 1.43, "LDA": 1.651}, "tensile_wall's_width_nm": {"r²SCAN+rVV10": 6.3, "optB86b-vdW": 5.8, "LDA": 5.27}}, "r²SCAN+rVV10_along_the_long_diagonal": {"shift_from_the_eclipsed_stacking_A": [0.0, 0.963, 1.926, 2.407, 2.888], "energy_meV_per_cell": [74.57, 47.22, 0.0, 9.0, 15.85], "spacing_A": [3.875, 3.608, 3.243, 3.303, 3.348], "potential's_step_mV": [0.0, -8.5, -51.5, -33.0, 0.0]}, "r²SCAN+rVV10_structure_in_the_first_hollow": {"cell_A": [[2.8884, -1.6676, 0.0], [2.8884, 1.6676, 0.0], [0.0, 0.0, 24.0]], "fractional_positions": {"Se": "0.0000 0.0000 0.2950; 0.0000 0.0000 0.4324; 0.3333 0.3333 0.5676; 0.3333 0.3333 0.7051", "Mo": "0.3333 0.3333 0.3637; 0.6667 0.6667 0.6363"}}, "run_times": ["r²SCAN+rVV10 relaxation in VASP, 8 runs (3 to 6 atoms): 41 to 303 s each on 8 vCPUs (AMD EPYC).", "r²SCAN+rVV10 relaxation in VASP, 4 runs (6 atoms): 143 to 347 s each on 16 vCPUs (AMD EPYC, Intel Xeon).", "r²SCAN+rVV10 single point and bands in VASP (6 atoms): 162 s on 16 vCPUs (AMD EPYC).", "r²SCAN+rVV10 single points in VASP (6 atoms): 599 s on 8 vCPUs (AMD EPYC).", "rev-vdW-DF2 relaxation in VASP, 10 runs (3 to 6 atoms): 22 to 309 s each on 8 vCPUs (AMD EPYC, Intel Xeon).", "rev-vdW-DF2 single point and bands in VASP (6 atoms): 101 s on 8 vCPUs (Intel Xeon).", "rev-vdW-DF2 single point and bands with spin–orbit coupling in VASP (6 atoms): 351 s on 16 vCPUs (AMD EPYC).", "rev-vdW-DF2 single points in VASP (6 atoms): 247 s on 8 vCPUs (AMD EPYC).", "optB86b-vdW relaxation in VASP, 10 runs (3 to 6 atoms): 27 to 257 s each on 8 vCPUs (AMD EPYC, Intel Xeon).", "optB86b-vdW single point and bands in VASP (6 atoms): 80 s on 8 vCPUs (Intel Xeon).", "optB86b-vdW single points in VASP (6 atoms): 205 s on 8 vCPUs (AMD EPYC).", "LDA relaxation in VASP, 10 runs (3 to 6 atoms): 13 to 196 s each on 8 vCPUs (AMD EPYC, Intel Xeon).", "LDA single point and bands in VASP (6 atoms): 62 s on 8 vCPUs (AMD EPYC).", "LDA single points in VASP (6 atoms): 164 s on 8 vCPUs (AMD EPYC).", "HSE06-D3(BJ) single point in VASP, 3 runs (6 atoms): 658 to 948 s each on 32 vCPUs (AMD EPYC).", "r²SCAN+rVV10 single points with spin in VASP (6 atoms): 406 s on 8 vCPUs (AMD EPYC).", "r²SCAN+rVV10 single points of the layers, together and alone, in VASP (6 atoms): 263 s on 8 vCPUs (AMD EPYC)."]}